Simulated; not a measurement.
{"formula": "Mn3SnC", "space_group": "Pm-3m", "property": "a calculation that gave no result", "of": {"calculation": "magnetocrystalline anisotropy", "settings": {"functional": "r2SCAN", "self-consistent": false}}, "method": {"name": "magnetocrystalline anisotropy, for the crystal as relaxed in r²SCAN", "program": "dft"}, "notes": ["The remaining notes are on the crystal's structure and ground state.", "r²SCAN can give a metal moments that are too large, or that the real one lacks, and can choose the wrong order.", "r²SCAN's large moments on Mn made several metals' volumes over 5% too large in our tests."], "caution": "The crystal's structure or ground state is in some doubt; see the notes after the results.", "structure": {"cell": {"a": 4.092}, "sites": [["Mn", "3c", 0, 0.5, 0.5], ["Sn", "1a", 0, 0, 0], ["C", "1b", 0.5, 0.5, 0.5]], "relaxed_in": "r²SCAN", "starting_structure": "a calculated one from the Materials Project"}, "ground_state": {"method": "r²SCAN", "program": "dft", "energy_above_hull_meV_per_atom": 0, "magnetic_order": "antiferromagnetic"}, "notes_on_the_results": {"notes": ["The anisotropy is not settled, since the spins' response to spin–orbit coupling comes out unstable. An unstable response may be the method's fault, or the calculated collinear order may be no minimum.", "The remaining notes are on the crystal's structure and ground state.", "In its magnetic order, a distortion strains the crystal by up to 2.9%, which is averaged out in the structure that is given."]}, "run_times": {"this_calculation": ["r²SCAN single point with force-theorem magnetic anisotropy, stopped by an error, 3 runs (10 atoms, 7×7×7 k-mesh, spin-polarised): 18 to 50 s each on 16 vCPUs (AMD EPYC), summing to 90 s."]}}